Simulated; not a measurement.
{"formula": "Sr6AgZn", "space_group": "I4/mmm", "property": "relaxed structure and formation energy", "method": {"name": "r²SCAN", "program": "dft", "known_error": "On alloys and other crystals with few anions or none in our tests, it missed measured formation enthalpies by 0.05 eV per atom and volumes by 1.5% on average. Its competing phases and elements may have used any of our builds. Put on one zero, their energies agreed within 0.13 meV per atom in nine of ten, but about one magnetic run in fifty ended in another state."}, "notes": ["A learned potential took the relaxation's first steps, and DFT finished it. No distortion of lower symmetry was looked for, except any that an order of spins or orbitals brings, so the crystal may be unstable against one.", "In our tests the cohesive energies of 22 transition metals missed by 0.4 eV per atom on average, and a compound carries its elements' errors in proportion.", "The states at the Fermi level are averaged over about 0.1 eV.", "A label such as Sr1 counts that element's sites, in the structure's order."], "values": {"formation_energy_eV_per_atom": null, "cohesive_energy_eV_per_atom": 1.99, "band_gap_eV": 0.0, "states_at_fermi_level_per_eV_per_atom": 0.6, "unenhanced_sommerfeld_coefficient_mJ_per_K2_per_mol_of_atoms": 1.41, "density_g_per_cm3": 3.44, "volume_Å3_per_atom": 42.2, "magnetic_order": "antiferromagnetic", "kind_of_order_is_decided_in_this_method": false, "net_moment_μB_per_formula_unit": 0.0, "dimensions_of_bonding": 3, "is_polar": false, "nearest_neighbours_Å": {"Sr–Ag": 3.39, "Sr–Zn": 3.39, "Sr–Sr": 3.73}, "neighbours": {"Sr1": "12 Sr (4 at 4.01, 4 at 4.41 and 4 at 4.43 Å) [cuboctahedron]", "Sr2": "2 Ag at 3.39 Å, 2 Zn at 3.39 Å and 9 Sr at 3.73 to 4.43 Å", "Ag": "8 Sr at 3.39 Å [cube]", "Zn": "8 Sr at 3.39 Å [cube]"}, "energy_above_hull_meV_per_atom": null}, "structure": {"cell": {"a": 5.666, "c": 21.032}, "sites": [["Sr", "4e", 0, 0, 0.2506], ["Sr", "8g", 0, 0.5, 0.0888], ["Ag", "2a", 0, 0, 0], ["Zn", "2b", 0, 0, 0.5]], "relaxed_in": "r²SCAN", "before_relaxation": {"source": "a calculated one from the Alexandria database", "space_group": "I4/mmm", "cell": {"a": 5.699, "c": 20.633}, "sites": [["Sr", "4e", 0, 0, 0.2503], ["Sr", "8g", 0, 0.5, 0.0917], ["Ag", "2a", 0, 0, 0], ["Zn", "2b", 0, 0, 0.5]]}}, "notes_on_the_results": {"notes": ["The energy above the hull has no value, since the competing phases weren't searched for spins that no one atom holds, which could lower them too. Nor were the elements, so the formation energy, which such spins could change by much of its size, has no value either.", "The magnetic order is undecided, since the lowest states are too close to rank with confidence. The spin density's absolute value adds up to 2.29 μB per formula unit, and the moments within atomic spheres, without their signs, to 0.08. Before it's relaxed, this state lies 9.8 meV per atom below the one without spin. Another pattern of the spins is too close in energy to rank, so the pattern is in doubt, and with it the bands near the Fermi level. DFT often gives a metal weak moments that the real one lacks, so this one's may not be real."]}, "run_times": {"relaxation_and_ground_state": ["The learned potential PET-MAD, first guess at the structure, which DFT may not use (8 atoms): 11 s on 4 vCPUs (AMD EPYC).", "r²SCAN single point, 3 runs (8 atoms): from 8 s (100 k-points, light settings) to 25 s (100 k-points, spin-polarised, light settings) on 4 vCPUs (AMD EPYC), summing to 52 s.", "r²SCAN relaxation, 3 runs (8 atoms, 4 steps): from 11 s (288 k-points) to 21 s (147 k-points, spin-polarised) on 16 vCPUs (AMD EPYC), summing to 49 s.", "r²SCAN single point, 19 runs: from 11 s (8 atoms, 72 k-points, light settings) to 4.7 min (8 atoms, 288 k-points, spin-polarised) on 4 vCPUs (Intel Xeon), summing to 31 min.", "r²SCAN relaxation (8 atoms, 288 k-points, spin-polarised, 5 steps): 3.1 min on 4 vCPUs (Intel Xeon).", "r²SCAN single point with band energies (8 atoms, 288 k-points, bands at 87 k-points, spin-polarised): 4.1 min on 4 vCPUs (Intel Xeon).", "Together these used 2.8 vCPU-hours."]}}